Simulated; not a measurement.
{"material": "amorphous Al₀.₅Ge₀.₅O₁.₅N₀.₁₇ on GaN", "family": "amorphous insulators on GaN and silicon carbide", "design": {"channel": "GaN", "host": "Al", "guest": "Ge", "share": 0.5, "nitrogen": 0.1}, "what": "one periodic stack of amorphous Al₀.₅Ge₀.₅O₁.₅N₀.₁₇ and GaN(0001), with two interfaces", "formula": "Al24Ga120Ge24H18N130O78", "method": "Quenched from the melt with the learned potential PET-MAD, and partly relaxed in r²SCAN with the channel's inner planes held. The barriers use this stack's line-up, HSE06 edges for the channel, and dielectric-dependent PBE0 edges for the vibrating glass. The channel is two mirrored halves, whose backs are capped with hydrogen and face each other across a gap.", "check_against_measurements": {"summary": "Barriers for holes were compared with 18 photoemission values from three groups, mostly of simple oxides on GaN. A change of insulator within one group's values was 0.63 eV off, against 1.03 eV for predicting no change, but among the metal oxides alone it was hardly better than predicting no change. Barriers for electrons failed the same check (1.6 eV off, no better than no change), and oxynitrides, the interface's own dipole and the other properties are unchecked.", "properties": {"barrier for holes": {"bar": "missed, with an error in a change of 0.63 eV, where 0.5 was allowed and predicting no change gives 1.03", "least_change_taken_as_resolved": "0.65 eV"}}, "failed": {"barrier for electrons": "an error in a change of 1.63 eV, against a bar of 0.50 and 1.60 for predicting no change"}}, "known_limit": "Against 12 measured cases on GaN and SiC, ten of this method's conduction edges were within about 0.8 eV, as often high as low. MgO's was about 3 eV too low, and that of an oxide of Al and Ti 1.5 eV too high. So a change in the barrier for electrons between insulators was no better than predicting none.", "caveats": ["By our own rule, a cell is partly crystallised if its cations' strongest Bragg peak is over half a perfect crystal's. Glassy ones have 0.15 to 0.4 of it, and some lie between.", "The hybrid's gaps of these glasses can miss those of real films by about 2 eV either way. Silica's is 9.9 eV against a measured 8.9 (Afanas'ev and Stesmans, 2000), and MgO's barriers on GaN are 2.3 eV for holes and 0.1 for electrons, against a measured 1.2 and 2.8 (Supardan and colleagues, 2019)."], "against_photoemission": "This very pair wasn't compared. In the check's Al₂O₃ on GaN, the insulator's conduction edge over the channel's valence edge is 0.13 eV above the median of 3 series of measurements (whose values span 0.8 eV), and the barrier for holes is within 0.1 eV of the median of 2 series of measurements (whose values span 0.8 eV). In the check's Al₀.₆₄Ti₀.₃₆O₁.₆₈ on GaN, the insulator's conduction edge over the channel's valence edge is 1.55 eV above one group's measured value, and the barrier for holes is 0.66 eV above one group's measured value. Nitrogen moves the valence edge, and this design may miss by another amount.", "quench_ps": 13.8, "partly_crystallised": false, "strongest_bragg_peak_of_the_cations": 0.229, "barriers_ev": {"electrons": 1.861, "holes": 0.99}, "r2scan_gap_at_one_k_point_ev": 1.552, "largest_force_left_ev_angstrom": 0.101, "structure_from_learned_potential": {"lattice_angstrom": [[9.567, 5.524, 0.0], [-9.567, 5.524, 0.0], [0.0, 0.0, 48.118]], "sites_fractional": [["Ga", 0.9954, 0.4975, 0.5804], ["Ga", 0.1619, 0.8344, 0.5844], ["Ga", 0.0075, 0.0044, 0.5841], ["Ga", 0.1694, 0.3335, 0.5829], ["Ga", 0.3283, 0.6699, 0.5812], ["Ga", 0.3383, 0.1721, 0.582], ["Ga", 0.4997, 0.5051, 0.5818], ["Ga", 0.668, 0.8381, 0.5818], ["Ga", 0.4986, 0.9987, 0.5824], ["Ga", 0.6644, 0.3318, 0.5838], ["Ga", 0.832, 0.6701, 0.5819], ["Ga", 0.8355, 0.1633, 0.5842], ["N", 0.1621, 0.6685, 0.569], ["N", 0.3303, 0.0001, 0.5702], ["N", 0.1711, 0.1711, 0.569], ["N", 0.3325, 0.503, 0.5696], ["N", 0.4982, 0.8317, 0.5689], ["N", 0.5054, 0.3411, 0.5693], ["N", 0.6657, 0.6688, 0.5691], ["N", 0.8385, 0.002, 0.5698], ["N", 0.6678, 0.166, 0.5703], ["N", 0.8288, 0.5003, 0.5699], ["N", 0.9981, 0.8341, 0.5692], ["N", 0.0016, 0.3323, 0.5699], ["Ga", 0.1661, 0.6676, 0.5287], ["Ga", 0.3323, 0.9995, 0.5294], ["Ga", 0.1668, 0.1668, 0.529], ["Ga", 0.3329, 0.4999, 0.5289], ["Ga", 0.5, 0.8331, 0.5286], ["Ga", 0.5012, 0.3345, 0.5289], ["Ga", 0.6666, 0.6671, 0.5287], ["Ga", 0.8349, 0.0008, 0.5294], ["Ga", 0.6672, 0.1666, 0.5295], ["Ga", 0.8319, 0.5, 0.529], ["Ga", 0.0002, 0.834, 0.5291], ["Ga", 0.0003, 0.3323, 0.5292], ["N", 0.0, 0.5, 0.5158], ["N", 0.1667, 0.8333, 0.5158], ["N", 0.0, 0.0, 0.5158], ["N", 0.1667, 0.3333, 0.5158], ["N", 0.3333, 0.6667, 0.5158], ["N", 0.3333, 0.1667, 0.5158], ["N", 0.5, 0.5, 0.5158], ["N", 0.6667, 0.8333, 0.5158], ["N", 0.5, 0.0, 0.5158], ["N", 0.6667, 0.3333, 0.5158], ["N", 0.8333, 0.6667, 0.5158], ["N", 0.8333, 0.1667, 0.5158], ["Ga", 0.0, 0.5, 0.4751], ["Ga", 0.1667, 0.8333, 0.4751], ["Ga", 0.0, 0.0, 0.4751], ["Ga", 0.1667, 0.3333, 0.4751], ["Ga", 0.3333, 0.6667, 0.4751], ["Ga", 0.3333, 0.1667, 0.4751], ["Ga", 0.5, 0.5, 0.4751], ["Ga", 0.6667, 0.8333, 0.4751], ["Ga", 0.5, 0.0, 0.4751], ["Ga", 0.6667, 0.3333, 0.4751], ["Ga", 0.8333, 0.6667, 0.4751], ["Ga", 0.8333, 0.1667, 0.4751], ["N", 0.1667, 0.6667, 0.4618], ["N", 0.3333, 1.0, 0.4618], ["N", 0.1667, 0.1667, 0.4618], ["N", 0.3333, 0.5, 0.4618], ["N", 0.5, 0.8333, 0.4618], ["N", 0.5, 0.3333, 0.4618], ["N", 0.6667, 0.6667, 0.4618], ["N", 0.8333, 1.0, 0.4618], ["N", 0.6667, 0.1667, 0.4618], ["N", 0.8333, 0.5, 0.4618], ["N", 0.0, 0.8333, 0.4618], ["N", 1.0, 0.3333, 0.4618], ["Ga", 0.1667, 0.6667, 0.4212], ["Ga", 0.3333, 1.0, 0.4212], ["Ga", 0.1667, 0.1667, 0.4212], ["Ga", 0.3333, 0.5, 0.4212], ["Ga", 0.5, 0.8333, 0.4212], ["Ga", 0.5, 0.3333, 0.4212], ["Ga", 0.6667, 0.6667, 0.4212], ["Ga", 0.8333, 1.0, 0.4212], ["Ga", 0.6667, 0.1667, 0.4212], ["Ga", 0.8333, 0.5, 0.4212], ["Ga", 0.0, 0.8333, 0.4212], ["Ga", 1.0, 0.3333, 0.4212], ["N", 0.0, 0.5, 0.4079], ["N", 0.1667, 0.8333, 0.4079], ["N", 0.0, 0.0, 0.4079], ["N", 0.1667, 0.3333, 0.4079], ["N", 0.3333, 0.6667, 0.4079], ["N", 0.3333, 0.1667, 0.4079], ["N", 0.5, 0.5, 0.4079], ["N", 0.6667, 0.8333, 0.4079], ["N", 0.5, 0.0, 0.4079], ["N", 0.6667, 0.3333, 0.4079], ["N", 0.8333, 0.6667, 0.4079], ["N", 0.8333, 0.1667, 0.4079], ["Ga", 0.0, 0.5, 0.3672], ["Ga", 0.1667, 0.8333, 0.3672], ["Ga", 0.0, 0.0, 0.3672], ["Ga", 0.1667, 0.3333, 0.3672], ["Ga", 0.3333, 0.6667, 0.3672], ["Ga", 0.3333, 0.1667, 0.3672], ["Ga", 0.5, 0.5, 0.3672], ["Ga", 0.6667, 0.8333, 0.3672], ["Ga", 0.5, 0.0, 0.3672], ["Ga", 0.6667, 0.3333, 0.3672], ["Ga", 0.8333, 0.6667, 0.3672], ["Ga", 0.8333, 0.1667, 0.3672], ["N", 0.1667, 0.6667, 0.3539], ["N", 0.3333, 1.0, 0.3539], ["N", 0.1667, 0.1667, 0.3539], ["N", 0.3333, 0.5, 0.3539], ["N", 0.5, 0.8333, 0.3539], ["N", 0.5, 0.3333, 0.3539], ["N", 0.6667, 0.6667, 0.3539], ["N", 0.8333, 1.0, 0.3539], ["N", 0.6667, 0.1667, 0.3539], ["N", 0.8333, 0.5, 0.3539], ["N", 0.0, 0.8333, 0.3539], ["N", 1.0, 0.3333, 0.3539], ["H", 0.3333, 1.0, 0.3327], ["H", 0.1667, 0.1667, 0.3327], ["H", 0.3333, 0.5, 0.3327], ["H", 0.5, 0.8333, 0.3327], ["H", 0.6667, 0.6667, 0.3327], ["H", 0.6667, 0.1667, 0.3327], ["H", 0.8333, 0.5, 0.3327], ["H", 0.0, 0.8333, 0.3327], ["H", 1.0, 0.3333, 0.3327], ["Ga", 0.0053, 0.5029, 0.0021], ["Ga", 0.169, 0.8328, 0.999], ["Ga", 0.0002, 0.9999, 0.9993], ["Ga", 0.1724, 0.3388, 0.9993], ["Ga", 0.3356, 0.6656, 0.0028], ["Ga", 0.332, 0.1637, 0.9977], ["Ga", 0.5, 0.4992, 0.0005], ["Ga", 0.6722, 0.8401, 0.9992], ["Ga", 0.5002, 0.9949, 0.0007], ["Ga", 0.6614, 0.3256, 0.0012], ["Ga", 0.828, 0.6511, 0.9965], ["Ga", 0.8436, 0.1742, 0.003], ["N", 0.1699, 0.6716, 0.0144], ["N", 0.3339, 0.9994, 0.0132], ["N", 0.1688, 0.168, 0.0117], ["N", 0.3351, 0.4993, 0.0149], ["N", 0.505, 0.8341, 0.0143], ["N", 0.497, 0.3295, 0.0131], ["N", 0.671, 0.6689, 0.0113], ["N", 0.8386, 0.0036, 0.0143], ["N", 0.6683, 0.1623, 0.013], ["N", 0.831, 0.4921, 0.0136], ["N", 0.9967, 0.8267, 0.0101], ["N", 0.0087, 0.3387, 0.015], ["Ga", 0.1673, 0.6681, 0.0545], ["Ga", 0.333, 0.0, 0.0536], ["Ga", 0.1674, 0.1673, 0.0531], ["Ga", 0.3333, 0.4994, 0.0546], ["Ga", 0.5014, 0.8339, 0.0544], ["Ga", 0.4988, 0.3324, 0.0537], ["Ga", 0.6679, 0.6674, 0.0529], ["Ga", 0.8341, 0.9999, 0.0543], ["Ga", 0.6666, 0.1659, 0.0542], ["Ga", 0.833, 0.4995, 0.054], ["Ga", 0.9992, 0.8317, 0.0526], ["Ga", 0.002, 0.3345, 0.0548], ["N", 0.0, 0.5, 0.0673], ["N", 0.1667, 0.8333, 0.0673], ["N", 0.0, 0.0, 0.0673], ["N", 0.1667, 0.3333, 0.0673], ["N", 0.3333, 0.6667, 0.0673], ["N", 0.3333, 0.1667, 0.0673], ["N", 0.5, 0.5, 0.0673], ["N", 0.6667, 0.8333, 0.0673], ["N", 0.5, 0.0, 0.0673], ["N", 0.6667, 0.3333, 0.0673], ["N", 0.8333, 0.6667, 0.0673], ["N", 0.8333, 0.1667, 0.0673], ["Ga", 0.0, 0.5, 0.1079], ["Ga", 0.1667, 0.8333, 0.1079], ["Ga", 0.0, 0.0, 0.1079], ["Ga", 0.1667, 0.3333, 0.1079], ["Ga", 0.3333, 0.6667, 0.1079], ["Ga", 0.3333, 0.1667, 0.1079], ["Ga", 0.5, 0.5, 0.1079], ["Ga", 0.6667, 0.8333, 0.1079], ["Ga", 0.5, 0.0, 0.1079], ["Ga", 0.6667, 0.3333, 0.1079], ["Ga", 0.8333, 0.6667, 0.1079], ["Ga", 0.8333, 0.1667, 0.1079], ["N", 0.1667, 0.6667, 0.1213], ["N", 0.3333, 1.0, 0.1213], ["N", 0.1667, 0.1667, 0.1213], ["N", 0.3333, 0.5, 0.1213], ["N", 0.5, 0.8333, 0.1213], ["N", 0.5, 0.3333, 0.1213], ["N", 0.6667, 0.6667, 0.1213], ["N", 0.8333, 1.0, 0.1213], ["N", 0.6667, 0.1667, 0.1213], ["N", 0.8333, 0.5, 0.1213], ["N", 0.0, 0.8333, 0.1213], ["N", 1.0, 0.3333, 0.1213], ["Ga", 0.1667, 0.6667, 0.1619], ["Ga", 0.3333, 1.0, 0.1619], ["Ga", 0.1667, 0.1667, 0.1619], ["Ga", 0.3333, 0.5, 0.1619], ["Ga", 0.5, 0.8333, 0.1619], ["Ga", 0.5, 0.3333, 0.1619], ["Ga", 0.6667, 0.6667, 0.1619], ["Ga", 0.8333, 1.0, 0.1619], ["Ga", 0.6667, 0.1667, 0.1619], ["Ga", 0.8333, 0.5, 0.1619], ["Ga", 0.0, 0.8333, 0.1619], ["Ga", 1.0, 0.3333, 0.1619], ["N", 0.0, 0.5, 0.1752], ["N", 0.1667, 0.8333, 0.1752], ["N", 0.0, 0.0, 0.1752], ["N", 0.1667, 0.3333, 0.1752], ["N", 0.3333, 0.6667, 0.1752], ["N", 0.3333, 0.1667, 0.1752], ["N", 0.5, 0.5, 0.1752], ["N", 0.6667, 0.8333, 0.1752], ["N", 0.5, 0.0, 0.1752], ["N", 0.6667, 0.3333, 0.1752], ["N", 0.8333, 0.6667, 0.1752], ["N", 0.8333, 0.1667, 0.1752], ["Ga", 0.0, 0.5, 0.2159], ["Ga", 0.1667, 0.8333, 0.2159], ["Ga", 0.0, 0.0, 0.2159], ["Ga", 0.1667, 0.3333, 0.2159], ["Ga", 0.3333, 0.6667, 0.2159], ["Ga", 0.3333, 0.1667, 0.2159], ["Ga", 0.5, 0.5, 0.2159], ["Ga", 0.6667, 0.8333, 0.2159], ["Ga", 0.5, 0.0, 0.2159], ["Ga", 0.6667, 0.3333, 0.2159], ["Ga", 0.8333, 0.6667, 0.2159], ["Ga", 0.8333, 0.1667, 0.2159], ["N", 0.1667, 0.6667, 0.2292], ["N", 0.3333, 1.0, 0.2292], ["N", 0.1667, 0.1667, 0.2292], ["N", 0.3333, 0.5, 0.2292], ["N", 0.5, 0.8333, 0.2292], ["N", 0.5, 0.3333, 0.2292], ["N", 0.6667, 0.6667, 0.2292], ["N", 0.8333, 1.0, 0.2292], ["N", 0.6667, 0.1667, 0.2292], ["N", 0.8333, 0.5, 0.2292], ["N", 0.0, 0.8333, 0.2292], ["N", 1.0, 0.3333, 0.2292], ["H", 0.3333, 1.0, 0.2504], ["H", 0.1667, 0.1667, 0.2504], ["H", 0.3333, 0.5, 0.2504], ["H", 0.5, 0.8333, 0.2504], ["H", 0.6667, 0.6667, 0.2504], ["H", 0.6667, 0.1667, 0.2504], ["H", 0.8333, 0.5, 0.2504], ["H", 0.0, 0.8333, 0.2504], ["H", 1.0, 0.3333, 0.2504], ["O", 0.6021, 0.319, 0.8105], ["O", 0.579, 0.4268, 0.663], ["O", 0.2541, 0.7391, 0.7703], ["O", 0.7201, 0.152, 0.72], ["O", 0.2157, 0.1804, 0.7924], ["N", 0.1118, 0.7838, 0.6228], ["Al", 0.29, 0.5822, 0.8347], ["O", 0.6681, 0.3149, 0.6227], ["O", 0.5525, 0.4893, 0.8674], ["O", 0.5052, 0.9105, 0.875], ["O", 0.8739, 0.9438, 0.8751], ["Ge", 0.5313, 0.1572, 0.8264], ["O", 0.7238, 0.8748, 0.7246], ["O", 0.6606, 0.8556, 0.8255], ["O", 0.5307, 0.1772, 0.7648], ["O", 0.4892, 0.9237, 0.7182], ["O", 0.1036, 0.3764, 0.7069], ["O", 0.4719, 0.9803, 0.9612], ["O", 0.1868, 0.383, 0.96], ["Ge", 0.0417, 0.3596, 0.876], ["O", 0.5031, 0.1267, 0.6632], ["Ge", 0.1847, 0.5288, 0.6892], ["O", 0.3531, 0.7756, 0.8215], ["O", 0.8467, 0.1804, 0.6222], ["O", 0.2647, 0.6197, 0.6194], ["O", 0.1044, 0.7635, 0.8151], ["O", 0.9716, 0.1578, 0.7369], ["N", 0.0771, 0.9943, 0.8344], ["O", 0.4709, 0.4815, 0.9632], ["Ge", 0.3345, 0.8088, 0.9481], ["Al", 0.8264, 0.8356, 0.6971], ["O", 0.3363, 0.8313, 0.6679], ["Al", 0.8834, 0.1462, 0.66], ["O", 0.1468, 0.5096, 0.8567], ["Ge", 0.6644, 0.702, 0.6358], ["Al", 0.2976, 0.3655, 0.7871], ["O", 0.0301, 0.5151, 0.9647], ["Al", 0.0363, 0.1231, 0.7039], ["O", 0.332, 0.7849, 0.9126], ["O", 0.1925, 0.8378, 0.9586], ["Al", 0.6681, 0.9833, 0.7052], ["Al", 0.325, 0.5095, 0.635], ["O", 0.0559, 0.9145, 0.9142], ["O", 0.3207, 0.5401, 0.6696], ["Al", 0.4213, 0.7218, 0.8928], ["O", 0.6189, 0.2816, 0.9627], ["Ge", 0.366, 0.5358, 0.9468], ["O", 0.427, 0.3318, 0.7677], ["Al", 0.4676, 0.0394, 0.889], ["O", 0.9934, 0.0126, 0.9609], ["Ge", 0.7836, 0.2079, 0.9049], ["O", 0.2211, 0.9695, 0.7644], ["Al", 0.317, 0.1209, 0.6984], ["O", 0.4804, 0.2197, 0.713], ["O", 0.8384, 0.0888, 0.9164], ["O", 0.9404, 0.8244, 0.6705], ["Ge", 0.4913, 0.2632, 0.6472], ["O", 0.6972, 0.9041, 0.9628], ["O", 0.0842, 0.5775, 0.6687], ["O", 0.2329, 0.3808, 0.7548], ["O", 0.2114, 0.34, 0.6216], ["O", 0.1039, 0.24, 0.8685], ["O", 0.31, 0.4801, 0.8111], ["Al", 0.3505, 0.1296, 0.7771], ["O", 0.3729, 0.038, 0.8074], ["Al", 0.0655, 0.3389, 0.7421], ["O", 0.3088, 0.1846, 0.6655], ["Ge", 0.9866, 0.0768, 0.8544], ["Al", 0.0908, 0.8957, 0.7386], ["O", 0.0669, 0.1863, 0.6668], ["O", 0.8517, 0.0227, 0.6872], ["O", 0.2226, 0.6643, 0.716], ["Ge", 0.0386, 0.8213, 0.84], ["Ge", 0.7523, 0.021, 0.8087], ["O", 0.7973, 0.5798, 0.9602], ["Al", 0.614, 0.3759, 0.7753], ["N", 0.5018, 0.1725, 0.8623], ["O", 0.3217, 0.1255, 0.9595], ["N", 0.0593, 0.0156, 0.6214], ["O", 0.6138, 0.0504, 0.8238], ["Al", 0.1947, 0.9808, 0.9358], ["O", 0.2209, 0.1854, 0.717], ["Al", 0.8268, 0.3255, 0.6362], ["Ge", 0.5145, 0.851, 0.8405], ["Ge", 0.3273, 0.8453, 0.7043], ["O", 0.8576, 0.2856, 0.6684], ["O", 0.604, 0.1304, 0.9142], ["N", 0.4415, 0.5894, 0.9124], ["Ge", 0.1099, 0.6325, 0.7509], ["O", 0.0951, 0.4074, 0.9121], ["O", 0.9714, 0.4813, 0.6194], ["Al", 0.5977, 0.5378, 0.6912], ["O", 0.6356, 0.9759, 0.6678], ["Al", 0.1813, 0.18, 0.6413], ["O", 0.6577, 0.7028, 0.6719], ["O", 0.7572, 0.6402, 0.7117], ["Al", 0.9074, 0.8266, 0.8941], ["N", 0.9343, 0.1131, 0.8192], ["O", 0.9042, 0.2073, 0.9648], ["O", 0.986, 0.9436, 0.7185], ["Al", 0.4808, 0.1325, 0.9432], ["O", 0.4568, 0.9422, 0.6179], ["N", 0.8533, 0.2713, 0.8717], ["Ge", 0.7299, 0.43, 0.9401], ["O", 0.0234, 0.4559, 0.7568], ["O", 0.8436, 0.3581, 0.9293], ["O", 0.7173, 0.5632, 0.7734], ["Al", 0.8479, 0.9863, 0.7502], ["Al", 0.346, 0.3471, 0.7332], ["O", 0.2327, 0.9369, 0.7089], ["O", 0.7436, 0.7137, 0.9078], ["O", 0.3747, 0.2256, 0.6185], ["Al", 0.5685, 0.3469, 0.8759], ["Ge", 0.1205, 0.6358, 0.635], ["O", 0.4631, 0.4791, 0.7137], ["Ge", 0.023, 0.3805, 0.9455], ["O", 0.4351, 0.6774, 0.858], ["N", 0.997, 0.7001, 0.7423], ["O", 0.743, 0.0177, 0.7735], ["Ge", 0.5882, 0.5617, 0.9018], ["O", 0.3533, 0.0395, 0.9152], ["O", 0.9495, 0.7321, 0.8682], ["O", 0.8162, 0.6982, 0.6212], ["O", 0.6756, 0.8463, 0.6199], ["N", 0.6133, 0.4088, 0.9123], ["Ge", 0.9981, 0.8471, 0.6372], ["Ge", 0.8548, 0.0338, 0.9492], ["Ge", 0.8081, 0.5867, 0.7424], ["Ge", 0.0418, 0.0492, 0.8007], ["O", 0.4985, 0.5601, 0.6212], ["O", 0.7198, 0.3922, 0.7422], ["Ge", 0.4926, 0.9696, 0.6526], ["Al", 0.2687, 0.8483, 0.7979], ["O", 0.9561, 0.9434, 0.7722], ["Ge", 0.611, 0.2085, 0.7311], ["N", 0.3532, 0.6753, 0.9642]]}, "structure_after_r2scan": {"lattice_angstrom": [[9.567, 5.524, 0.0], [-9.567, 5.524, 0.0], [0.0, 0.0, 48.118]], "sites_fractional": [["Ga", 0.9939, 0.4951, 0.5805], ["Ga", 0.1598, 0.8319, 0.5846], ["Ga", 0.0063, 0.0026, 0.5845], ["Ga", 0.1682, 0.3321, 0.5833], ["Ga", 0.3272, 0.6687, 0.5817], ["Ga", 0.3372, 0.1711, 0.5827], ["Ga", 0.498, 0.5041, 0.5821], ["Ga", 0.667, 0.8373, 0.582], ["Ga", 0.4961, 0.9954, 0.584], ["Ga", 0.6654, 0.3323, 0.5841], ["Ga", 0.8309, 0.6689, 0.582], ["Ga", 0.8341, 0.1615, 0.5842], ["N", 0.1612, 0.6665, 0.5692], ["N", 0.3297, 0.9993, 0.5708], ["N", 0.1703, 0.1698, 0.5694], ["N", 0.3311, 0.5019, 0.5697], ["N", 0.497, 0.8307, 0.5692], ["N", 0.504, 0.3396, 0.5698], ["N", 0.6643, 0.6676, 0.5692], ["N", 0.8375, 0.0005, 0.5699], ["N", 0.6652, 0.1633, 0.5709], ["N", 0.8289, 0.5003, 0.5697], ["N", 0.997, 0.8331, 0.5692], ["N", 0.0005, 0.3303, 0.5699], ["Ga", 0.1661, 0.6675, 0.5289], ["Ga", 0.3325, 0.9995, 0.5298], ["Ga", 0.1668, 0.1667, 0.5292], ["Ga", 0.3327, 0.4999, 0.529], ["Ga", 0.4998, 0.8332, 0.5289], ["Ga", 0.501, 0.3343, 0.5292], ["Ga", 0.6665, 0.6669, 0.5289], ["Ga", 0.8348, 0.0006, 0.5295], ["Ga", 0.6664, 0.1658, 0.5299], ["Ga", 0.832, 0.5001, 0.529], ["Ga", 0.0, 0.8338, 0.5292], ["Ga", 0.0002, 0.3321, 0.5292], ["N", 0.0, 0.5, 0.5158], ["N", 0.1667, 0.8333, 0.5158], ["N", 0.0, 0.0, 0.5158], ["N", 0.1667, 0.3333, 0.5158], ["N", 0.3333, 0.6667, 0.5158], ["N", 0.3333, 0.1667, 0.5158], ["N", 0.5, 0.5, 0.5158], ["N", 0.6667, 0.8333, 0.5158], ["N", 0.5, 0.0, 0.5158], ["N", 0.6667, 0.3333, 0.5158], ["N", 0.8333, 0.6667, 0.5158], ["N", 0.8333, 0.1667, 0.5158], ["Ga", 0.0, 0.5, 0.4751], ["Ga", 0.1667, 0.8333, 0.4751], ["Ga", 0.0, 0.0, 0.4751], ["Ga", 0.1667, 0.3333, 0.4751], ["Ga", 0.3333, 0.6667, 0.4751], ["Ga", 0.3333, 0.1667, 0.4751], ["Ga", 0.5, 0.5, 0.4751], ["Ga", 0.6667, 0.8333, 0.4751], ["Ga", 0.5, 0.0, 0.4751], ["Ga", 0.6667, 0.3333, 0.4751], ["Ga", 0.8333, 0.6667, 0.4751], ["Ga", 0.8333, 0.1667, 0.4751], ["N", 0.1667, 0.6667, 0.4618], ["N", 0.3333, 1.0, 0.4618], ["N", 0.1667, 0.1667, 0.4618], ["N", 0.3333, 0.5, 0.4618], ["N", 0.5, 0.8333, 0.4618], ["N", 0.5, 0.3333, 0.4618], ["N", 0.6667, 0.6667, 0.4618], ["N", 0.8333, 1.0, 0.4618], ["N", 0.6667, 0.1667, 0.4618], ["N", 0.8333, 0.5, 0.4618], ["N", 0.0, 0.8333, 0.4618], ["N", 1.0, 0.3333, 0.4618], ["Ga", 0.1667, 0.6667, 0.4212], ["Ga", 0.3333, 1.0, 0.4212], ["Ga", 0.1667, 0.1667, 0.4212], ["Ga", 0.3333, 0.5, 0.4212], ["Ga", 0.5, 0.8333, 0.4212], ["Ga", 0.5, 0.3333, 0.4212], ["Ga", 0.6667, 0.6667, 0.4212], ["Ga", 0.8333, 1.0, 0.4212], ["Ga", 0.6667, 0.1667, 0.4212], ["Ga", 0.8333, 0.5, 0.4212], ["Ga", 0.0, 0.8333, 0.4212], ["Ga", 1.0, 0.3333, 0.4212], ["N", 0.0, 0.5, 0.4079], ["N", 0.1667, 0.8333, 0.4079], ["N", 0.0, 0.0, 0.4079], ["N", 0.1667, 0.3333, 0.4079], ["N", 0.3333, 0.6667, 0.4079], ["N", 0.3333, 0.1667, 0.4079], ["N", 0.5, 0.5, 0.4079], ["N", 0.6667, 0.8333, 0.4079], ["N", 0.5, 0.0, 0.4079], ["N", 0.6667, 0.3333, 0.4079], ["N", 0.8333, 0.6667, 0.4079], ["N", 0.8333, 0.1667, 0.4079], ["Ga", 0.0, 0.5, 0.3672], ["Ga", 0.1667, 0.8333, 0.3672], ["Ga", 0.0, 0.0, 0.3672], ["Ga", 0.1667, 0.3333, 0.3672], ["Ga", 0.3333, 0.6667, 0.3672], ["Ga", 0.3333, 0.1667, 0.3672], ["Ga", 0.5, 0.5, 0.3672], ["Ga", 0.6667, 0.8333, 0.3672], ["Ga", 0.5, 0.0, 0.3672], ["Ga", 0.6667, 0.3333, 0.3672], ["Ga", 0.8333, 0.6667, 0.3672], ["Ga", 0.8333, 0.1667, 0.3672], ["N", 0.1667, 0.6667, 0.3539], ["N", 0.3333, 1.0, 0.3539], ["N", 0.1667, 0.1667, 0.3539], ["N", 0.3333, 0.5, 0.3539], ["N", 0.5, 0.8333, 0.3539], ["N", 0.5, 0.3333, 0.3539], ["N", 0.6667, 0.6667, 0.3539], ["N", 0.8333, 1.0, 0.3539], ["N", 0.6667, 0.1667, 0.3539], ["N", 0.8333, 0.5, 0.3539], ["N", 0.0, 0.8333, 0.3539], ["N", 1.0, 0.3333, 0.3539], ["H", 0.3333, 1.0, 0.3327], ["H", 0.1667, 0.1667, 0.3327], ["H", 0.3333, 0.5, 0.3327], ["H", 0.5, 0.8333, 0.3327], ["H", 0.6667, 0.6667, 0.3327], ["H", 0.6667, 0.1667, 0.3327], ["H", 0.8333, 0.5, 0.3327], ["H", 0.0, 0.8333, 0.3327], ["H", 1.0, 0.3333, 0.3327], ["Ga", 0.0041, 0.5029, 0.0019], ["Ga", 0.1675, 0.8328, 0.999], ["Ga", 0.9984, 1.0, 0.9994], ["Ga", 0.1707, 0.3386, 0.9992], ["Ga", 0.3346, 0.6654, 0.0027], ["Ga", 0.3304, 0.1634, 0.9977], ["Ga", 0.4983, 0.499, 0.0003], ["Ga", 0.6707, 0.8401, 0.9993], ["Ga", 0.4985, 0.9944, 0.0005], ["Ga", 0.6601, 0.3258, 0.0009], ["Ga", 0.826, 0.6506, 0.9966], ["Ga", 0.8419, 0.174, 0.003], ["N", 0.1687, 0.6715, 0.0144], ["N", 0.3328, 0.9994, 0.0132], ["N", 0.1675, 0.1681, 0.0118], ["N", 0.3337, 0.4989, 0.0148], ["N", 0.5038, 0.8342, 0.0143], ["N", 0.4959, 0.3297, 0.013], ["N", 0.6694, 0.6687, 0.0114], ["N", 0.8373, 0.0038, 0.0145], ["N", 0.6668, 0.1622, 0.013], ["N", 0.8299, 0.4918, 0.0136], ["N", 0.9954, 0.8267, 0.0102], ["N", 0.0076, 0.3386, 0.015], ["Ga", 0.1671, 0.668, 0.0544], ["Ga", 0.3329, 0.0001, 0.0536], ["Ga", 0.1673, 0.1675, 0.053], ["Ga", 0.333, 0.4993, 0.0545], ["Ga", 0.5012, 0.834, 0.0543], ["Ga", 0.4985, 0.3324, 0.0536], ["Ga", 0.6676, 0.6674, 0.0528], ["Ga", 0.8338, 1.0, 0.0544], ["Ga", 0.6663, 0.1658, 0.054], ["Ga", 0.8328, 0.4993, 0.0539], ["Ga", 0.999, 0.8317, 0.0526], ["Ga", 0.0021, 0.3346, 0.0547], ["N", 0.0, 0.5, 0.0673], ["N", 0.1667, 0.8333, 0.0673], ["N", 0.0, 0.0, 0.0673], ["N", 0.1667, 0.3333, 0.0673], ["N", 0.3333, 0.6667, 0.0673], ["N", 0.3333, 0.1667, 0.0673], ["N", 0.5, 0.5, 0.0673], ["N", 0.6667, 0.8333, 0.0673], ["N", 0.5, 0.0, 0.0673], ["N", 0.6667, 0.3333, 0.0673], ["N", 0.8333, 0.6667, 0.0673], ["N", 0.8333, 0.1667, 0.0673], ["Ga", 0.0, 0.5, 0.1079], ["Ga", 0.1667, 0.8333, 0.1079], ["Ga", 0.0, 0.0, 0.1079], ["Ga", 0.1667, 0.3333, 0.1079], ["Ga", 0.3333, 0.6667, 0.1079], ["Ga", 0.3333, 0.1667, 0.1079], ["Ga", 0.5, 0.5, 0.1079], ["Ga", 0.6667, 0.8333, 0.1079], ["Ga", 0.5, 0.0, 0.1079], ["Ga", 0.6667, 0.3333, 0.1079], ["Ga", 0.8333, 0.6667, 0.1079], ["Ga", 0.8333, 0.1667, 0.1079], ["N", 0.1667, 0.6667, 0.1213], ["N", 0.3333, 1.0, 0.1213], ["N", 0.1667, 0.1667, 0.1213], ["N", 0.3333, 0.5, 0.1213], ["N", 0.5, 0.8333, 0.1213], ["N", 0.5, 0.3333, 0.1213], ["N", 0.6667, 0.6667, 0.1213], ["N", 0.8333, 1.0, 0.1213], ["N", 0.6667, 0.1667, 0.1213], ["N", 0.8333, 0.5, 0.1213], ["N", 0.0, 0.8333, 0.1213], ["N", 1.0, 0.3333, 0.1213], ["Ga", 0.1667, 0.6667, 0.1619], ["Ga", 0.3333, 1.0, 0.1619], ["Ga", 0.1667, 0.1667, 0.1619], ["Ga", 0.3333, 0.5, 0.1619], ["Ga", 0.5, 0.8333, 0.1619], ["Ga", 0.5, 0.3333, 0.1619], ["Ga", 0.6667, 0.6667, 0.1619], ["Ga", 0.8333, 1.0, 0.1619], ["Ga", 0.6667, 0.1667, 0.1619], ["Ga", 0.8333, 0.5, 0.1619], ["Ga", 0.0, 0.8333, 0.1619], ["Ga", 1.0, 0.3333, 0.1619], ["N", 0.0, 0.5, 0.1752], ["N", 0.1667, 0.8333, 0.1752], ["N", 0.0, 0.0, 0.1752], ["N", 0.1667, 0.3333, 0.1752], ["N", 0.3333, 0.6667, 0.1752], ["N", 0.3333, 0.1667, 0.1752], ["N", 0.5, 0.5, 0.1752], ["N", 0.6667, 0.8333, 0.1752], ["N", 0.5, 0.0, 0.1752], ["N", 0.6667, 0.3333, 0.1752], ["N", 0.8333, 0.6667, 0.1752], ["N", 0.8333, 0.1667, 0.1752], ["Ga", 0.0, 0.5, 0.2159], ["Ga", 0.1667, 0.8333, 0.2159], ["Ga", 0.0, 0.0, 0.2159], ["Ga", 0.1667, 0.3333, 0.2159], ["Ga", 0.3333, 0.6667, 0.2159], ["Ga", 0.3333, 0.1667, 0.2159], ["Ga", 0.5, 0.5, 0.2159], ["Ga", 0.6667, 0.8333, 0.2159], ["Ga", 0.5, 0.0, 0.2159], ["Ga", 0.6667, 0.3333, 0.2159], ["Ga", 0.8333, 0.6667, 0.2159], ["Ga", 0.8333, 0.1667, 0.2159], ["N", 0.1667, 0.6667, 0.2292], ["N", 0.3333, 1.0, 0.2292], ["N", 0.1667, 0.1667, 0.2292], ["N", 0.3333, 0.5, 0.2292], ["N", 0.5, 0.8333, 0.2292], ["N", 0.5, 0.3333, 0.2292], ["N", 0.6667, 0.6667, 0.2292], ["N", 0.8333, 1.0, 0.2292], ["N", 0.6667, 0.1667, 0.2292], ["N", 0.8333, 0.5, 0.2292], ["N", 0.0, 0.8333, 0.2292], ["N", 1.0, 0.3333, 0.2292], ["H", 0.3333, 1.0, 0.2504], ["H", 0.1667, 0.1667, 0.2504], ["H", 0.3333, 0.5, 0.2504], ["H", 0.5, 0.8333, 0.2504], ["H", 0.6667, 0.6667, 0.2504], ["H", 0.6667, 0.1667, 0.2504], ["H", 0.8333, 0.5, 0.2504], ["H", 0.0, 0.8333, 0.2504], ["H", 1.0, 0.3333, 0.2504], ["O", 0.5923, 0.312, 0.8099], ["O", 0.5618, 0.4159, 0.6636], ["O", 0.2315, 0.7197, 0.7716], ["O", 0.6997, 0.1336, 0.7207], ["O", 0.2023, 0.1715, 0.7931], ["N", 0.1023, 0.7752, 0.6223], ["Al", 0.2748, 0.5788, 0.8343], ["O", 0.6743, 0.3233, 0.6223], ["O", 0.5531, 0.4907, 0.8673], ["O", 0.4918, 0.9046, 0.8745], ["O", 0.8594, 0.9348, 0.8756], ["Ge", 0.524, 0.152, 0.8265], ["O", 0.7117, 0.8687, 0.7225], ["O", 0.6434, 0.8428, 0.8247], ["O", 0.5085, 0.1664, 0.7644], ["O", 0.4592, 0.9036, 0.7227], ["O", 0.1007, 0.3735, 0.7071], ["O", 0.4661, 0.9772, 0.9612], ["O", 0.1826, 0.3824, 0.9599], ["Ge", 0.0292, 0.355, 0.8757], ["O", 0.5392, 0.1361, 0.6595], ["Ge", 0.1747, 0.5252, 0.6894], ["O", 0.3388, 0.7704, 0.8212], ["O", 0.845, 0.1741, 0.6223], ["O", 0.261, 0.6165, 0.6197], ["O", 0.0904, 0.7535, 0.8163], ["O", 0.9589, 0.1498, 0.7353], ["N", 0.0642, 0.985, 0.8352], ["O", 0.4666, 0.4814, 0.9632], ["Ge", 0.3284, 0.8056, 0.9479], ["Al", 0.8171, 0.8314, 0.6951], ["O", 0.3122, 0.8476, 0.67], ["Al", 0.901, 0.1502, 0.6589], ["O", 0.1339, 0.5066, 0.857], ["Ge", 0.6593, 0.7001, 0.6356], ["Al", 0.281, 0.3567, 0.7878], ["O", 0.0266, 0.5139, 0.9646], ["Al", 0.028, 0.1133, 0.7034], ["O", 0.3195, 0.7758, 0.9127], ["O", 0.1874, 0.8362, 0.9588], ["Al", 0.6289, 0.9589, 0.7083], ["Al", 0.3203, 0.5064, 0.6356], ["O", 0.0477, 0.9148, 0.915], ["O", 0.3154, 0.5441, 0.67], ["Al", 0.409, 0.7155, 0.8922], ["O", 0.6129, 0.2778, 0.9628], ["Ge", 0.3609, 0.5344, 0.9466], ["O", 0.4097, 0.3243, 0.7679], ["Al", 0.4621, 0.0383, 0.8887], ["O", 0.9903, 0.0137, 0.9612], ["Ge", 0.776, 0.2061, 0.905], ["O", 0.2041, 0.9504, 0.7689], ["Al", 0.2986, 0.1057, 0.7009], ["O", 0.4703, 0.1969, 0.7103], ["O", 0.8335, 0.0884, 0.9165], ["O", 0.9393, 0.8137, 0.6713], ["Ge", 0.4838, 0.2509, 0.6489], ["O", 0.6946, 0.9047, 0.9632], ["O", 0.0769, 0.5755, 0.6687], ["O", 0.2141, 0.3716, 0.7557], ["O", 0.2097, 0.3368, 0.6219], ["O", 0.0872, 0.2321, 0.8683], ["O", 0.2918, 0.4708, 0.8117], ["Al", 0.3345, 0.1196, 0.7789], ["O", 0.3624, 0.033, 0.809], ["Al", 0.049, 0.3295, 0.7415], ["O", 0.3021, 0.1527, 0.6661], ["Ge", 0.9714, 0.0676, 0.8546], ["Al", 0.0646, 0.8852, 0.7437], ["O", 0.0811, 0.1916, 0.6674], ["O", 0.8571, 0.0116, 0.6827], ["O", 0.2008, 0.6547, 0.7166], ["Ge", 0.027, 0.8126, 0.8413], ["Ge", 0.738, 0.0064, 0.8075], ["O", 0.7898, 0.5737, 0.9609], ["Al", 0.5951, 0.3671, 0.7751], ["N", 0.4993, 0.1724, 0.8625], ["O", 0.3168, 0.123, 0.9596], ["N", 0.0539, 0.0109, 0.6221], ["O", 0.6052, 0.0438, 0.823], ["Al", 0.1896, 0.979, 0.9358], ["O", 0.2098, 0.1786, 0.7182], ["Al", 0.8219, 0.3173, 0.6367], ["Ge", 0.5001, 0.8436, 0.8399], ["Ge", 0.3027, 0.8377, 0.7066], ["O", 0.8662, 0.2822, 0.6683], ["O", 0.5968, 0.1266, 0.9144], ["N", 0.4355, 0.5875, 0.9122], ["Ge", 0.0881, 0.6188, 0.7519], ["O", 0.0874, 0.4014, 0.9119], ["O", 0.9699, 0.473, 0.6193], ["Al", 0.5859, 0.5305, 0.6913], ["O", 0.5952, 0.9293, 0.6721], ["Al", 0.1865, 0.1734, 0.6412], ["O", 0.6528, 0.6956, 0.6715], ["O", 0.7438, 0.6302, 0.7115], ["Al", 0.8992, 0.8231, 0.895], ["N", 0.9188, 0.0984, 0.8189], ["O", 0.9006, 0.2064, 0.9649], ["O", 0.9675, 0.9333, 0.72], ["Al", 0.4752, 0.129, 0.9431], ["O", 0.4455, 0.9269, 0.619], ["N", 0.8417, 0.2721, 0.8719], ["Ge", 0.7232, 0.4269, 0.94], ["O", 0.9997, 0.4407, 0.7561], ["O", 0.837, 0.3551, 0.9299], ["O", 0.6931, 0.5534, 0.7727], ["Al", 0.8424, 0.9757, 0.7478], ["Al", 0.3289, 0.3436, 0.7339], ["O", 0.2107, 0.9283, 0.7139], ["O", 0.738, 0.7088, 0.9096], ["O", 0.3673, 0.2203, 0.6199], ["Al", 0.5673, 0.347, 0.8757], ["Ge", 0.1141, 0.6296, 0.6347], ["O", 0.4503, 0.468, 0.7138], ["Ge", 0.0176, 0.3783, 0.9453], ["O", 0.4209, 0.6705, 0.8576], ["N", 0.9765, 0.689, 0.7449], ["O", 0.7357, 0.9994, 0.7723], ["Ge", 0.5825, 0.5594, 0.902], ["O", 0.3465, 0.0338, 0.9152], ["O", 0.9426, 0.7265, 0.8702], ["O", 0.8116, 0.6966, 0.6213], ["O", 0.6727, 0.8459, 0.6201], ["N", 0.6058, 0.4051, 0.9125], ["Ge", 0.9935, 0.8414, 0.6377], ["Ge", 0.8513, 0.0337, 0.9492], ["Ge", 0.7889, 0.5758, 0.7426], ["Ge", 0.0295, 0.0374, 0.8013], ["O", 0.4939, 0.5583, 0.6214], ["O", 0.7017, 0.3803, 0.7423], ["Ge", 0.4791, 0.958, 0.654], ["Al", 0.2503, 0.8427, 0.7972], ["O", 0.9549, 0.9366, 0.7711], ["Ge", 0.5957, 0.1969, 0.7316], ["N", 0.3502, 0.6745, 0.9643]]}, "definitions": "The barrier for holes is the channel's valence edge less the insulator's, and that for electrons is the insulator's conduction edge less the channel's. By our own rule, the glass's valence edge passes over one filled level for every 20 anions, which in oxides usually puts it 0.2 to 0.7 eV under the highest, and with nitrogen can put it further. Its conduction edge passes over up to as many empty levels that are spread over fewer than ten atoms.", "run_times": ["r²SCAN and HSE06 on the channel's crystal (4 atoms): 11 s on 16 vCPUs (Intel Xeon).", "melt, quench and vibrations of the glass with PET-MAD, 6 runs (123 atoms): 3,358 to 3,711 s each on 4 vCPUs (AMD EPYC).", "r²SCAN relaxation of the glass in the DFT code, 6 runs (123 atoms): 245 to 527 s each on 16 vCPUs (AMD EPYC, Intel Xeon).", "levels of the glass in the DFT code, once with HSE06 and twice with dielectric-dependent PBE0, 6 runs (123 atoms): 474 to 824 s each on 16 vCPUs (AMD EPYC, Intel Xeon).", "melt and quench of the insulator on the channel with PET-MAD, 10 runs (304 atoms): 665 to 2,648 s each on 16 vCPUs (AMD EPYC, Intel Xeon).", "r²SCAN relaxation of the stack in the DFT code, 10 runs (394 atoms): 432 to 2,229 s each on 16 vCPUs (AMD EPYC, Intel Xeon)."]}